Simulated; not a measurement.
{"formula": "SrAgAsO4", "space_group": "Imma", "property": "Bader charges", "method": {"name": "r²SCAN, with Bader's analysis of the density", "program": "our DFT code", "known_error": "In our tests on over 100 crystals, our DFT code's and VASP's mean charges of an element differed by 0.01 e in the median, and by about 0.3 e at most, in perchlorates, where our DFT code's match a calculation with all the electrons."}, "notes": ["A Bader charge is not an oxidation state: in a salt it's usually smaller, and in an alloy it also counts how the atoms share the space.", "Our own script averages the atoms' charges, and gives any maximum of the density on a bond between two like atoms of a non-metal or metalloid to those atoms.", "The remaining notes are on the crystal's structure and ground state.", "r²SCAN puts Cu's and Ag's filled d levels too high, so such a compound's gap is typically 0.8 to 1.5 eV too narrow, and can close."], "values": {"mean_charges_e": {"Ag": 0.59, "Sr": 1.67, "As": 2.79, "O": -1.26}, "mean_basin_volumes_Å3": {"Ag": 18.7, "Sr": 16.6, "As": 7.9, "O": 14.9}}, "structure": {"cell": {"a": 5.99, "b": 7.963, "c": 8.623}, "sites": [["Ag", "4c", 0.25, 0.25, 0.25], ["Sr", "4a", 0, 0, 0], ["As", "4e", 0, 0.25, 0.6116], ["O", "8h", 0, 0.0706, 0.7119], ["O", "8i", 0.2351, 0.25, 0.494]], "relaxed_in": "r²SCAN", "starting_structure": "a calculated one from the Alexandria database"}, "ground_state": {"method": "r²SCAN", "program": "our DFT code", "energy_above_hull_meV_per_atom": 90, "magnetic_order": "none"}, "run_times": {"this_property": ["Our DFT code, r²SCAN single point with Bader charges (14 atoms, 256 k-points): 29 s on 4 vCPUs (AMD EPYC)."]}}